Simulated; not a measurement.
{"formula": "CaNiO3", "space_group": "R-3c", "property": "Bader charges", "method": {"name": "r²SCAN+U (U = 2.4 eV on Ni), with Bader's analysis of the density", "program": "our DFT code", "known_error": "In our tests on over 100 crystals, our DFT code's and VASP's mean charges of an element differed by 0.01 e in the median, and by about 0.3 e at most, in perchlorates, where our DFT code's match a calculation with all the electrons."}, "notes": ["A Bader charge is not an oxidation state: in a salt it's usually smaller, and in an alloy it also counts how the atoms share the space.", "Our own script averages the atoms' charges, and gives any maximum of the density on a bond between two like atoms of a non-metal or metalloid to those atoms.", "Electrons between the atoms, as in an electride, count as an atom's unless the density has a maximum there.", "The remaining notes are on the crystal's structure and ground state.", "r²SCAN+U can choose the wrong magnetic order, or give one to a crystal that really has none."], "caution": "The crystal's structure or ground state is in some doubt; see the notes after the results.", "structure": {"cell": {"a": 5.363, "c": 12.406}, "sites": [["Ca", "6a", 0, 0, 0.25], ["Ni", "6b", 0, 0, 0], ["O", "18e", 0.4284, 0, 0.25]], "relaxed_in": "r²SCAN+U (U = 2.4 eV on Ni)", "starting_structure": "a calculated one from the Alexandria database"}, "values": {"mean_charges_e": {"Ca": 1.61, "Ni": 1.51, "O": -1.04}, "mean_basin_volumes_Å3": {"Ca": 10.9, "Ni": 6.9, "O": 11.2}}, "ground_state": {"method": "r²SCAN+U", "program": "our DFT code", "energy_above_hull_meV_per_atom": 118, "magnetic_order": "ferrimagnetic"}, "notes_on_the_results": {"notes": ["The remaining notes are on the crystal's structure and ground state.", "Another structure of this formula, one from our own calculations in space group P6_322, lies 107 meV per atom below the crystal.", "The crystal comes out as a metal with its U, which suits insulators: a U favours moments, and an order of charges or orbitals that would open a gap can be missed."]}, "run_times": {"this_property": ["Our DFT code, r²SCAN+U single point with Bader charges (10 atoms, 1,024 k-points, spin-polarised): 35 s on 16 vCPUs (Intel Xeon)."]}}